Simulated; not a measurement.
{"formula": "BaMg2ZnGa", "space_group": "I4mm", "property": "relaxed structure and formation energy", "method": {"name": "r²SCAN", "program": "dft", "known_error": "On alloys and other crystals with few anions or none in our tests, it missed measured formation enthalpies by 0.05 eV per atom and volumes by 1.5% on average. Its competing phases and elements may have used one too. Put on one zero, their energies agreed within 0.13 meV per atom in nine of ten, but about one magnetic run in fifty ended in another state."}, "notes": ["A learned potential took the relaxation's first steps, and DFT finished it. No distortion of lower symmetry was looked for, except any that an order of spins or orbitals brings, so the crystal may be unstable against one.", "The hull is built from a list of measured and predicted phases of these elements, in the same method. Most of those were relaxed by a learned potential and then loosely by DFT, which in a few left the potential's cell as it was.", "The states at the Fermi level are averaged over about 0.1 eV.", "Our list of phases has no other structure of this formula, so none was compared."], "structure": {"cell": {"a": 4.752, "c": 11.457}, "sites": [["Ba", "2a", 0, 0, 0], ["Mg", "4b", 0, 0.5, 0.2448], ["Zn", "2a", 0, 0, 0.3898], ["Ga", "2a", 0, 0, 0.6119]], "relaxed_in": "r²SCAN", "before_relaxation": {"source": "a calculated one from the Open Quantum Materials Database", "space_group": "I4mm", "cell": {"a": 4.76, "c": 11.558}, "sites": [["Ba", "2a", 0, 0, 0], ["Mg", "4b", 0, 0.5, 0.2451], ["Zn", "2a", 0, 0, 0.3882], ["Ga", "2a", 0, 0, 0.6113]]}}, "values": {"formation_energy_eV_per_atom": -0.27, "energy_above_hull_meV_per_atom": 17, "cohesive_energy_eV_per_atom": 2.22, "band_gap_eV": 0.0, "states_at_fermi_level_per_eV_per_atom": 0.54, "unenhanced_sommerfeld_coefficient_mJ_per_K2_per_mol_of_atoms": 1.28, "density_g_per_cm3": 4.12, "volume_Å3_per_atom": 25.87, "magnetic_order": "none", "dimensions_of_bonding": 3, "is_polar": true, "nearest_neighbours_Å": {"Zn–Ga": 2.54, "Mg–Ga": 2.82, "Ba–Zn": 3.59}, "neighbours": {"Ba": "4 Zn at 3.59 Å, 4 Ga at 3.60 Å and 8 Mg (4 at 3.68 and 4 at 3.77 Å)", "Mg": "2 Ga at 2.82 Å, 2 Zn at 2.90 Å, 4 Mg at 3.36 Å and 4 Ba (2 at 3.68 and 2 at 3.77 Å) [distorted cuboctahedron]", "Zn": "1 Ga at 2.54 Å, 4 Mg at 2.90 Å and 4 Ba at 3.59 Å", "Ga": "1 Zn at 2.54 Å, 4 Mg at 2.82 Å and 4 Ba at 3.60 Å"}, "lowest_mixture_of_other_formulas": [{"formula": "BaMgGa", "space_group": "P4/nmm", "share_of_atoms": 0.403, "formation_energy_eV_per_atom": -0.372, "structure_is_from": "OQMD"}, {"formula": "BaMg4Zn9", "space_group": "I4/mcm", "share_of_atoms": 0.269, "formation_energy_eV_per_atom": -0.204, "structure_is_by_analogy": true}, {"formula": "BaMg2Ga2", "space_group": "I4/mmm", "share_of_atoms": 0.164, "formation_energy_eV_per_atom": -0.389, "structure_is_from": "OQMD"}, {"formula": "BaMg9Zn2", "space_group": "I4_1/amd", "share_of_atoms": 0.164, "formation_energy_eV_per_atom": -0.113, "structure_is_from": "Alexandria"}], "energy_above_that_mixture_meV_per_atom": 17}, "notes_on_the_results": {"notes": ["The formation energy is relative to bcc Ba, hcp Mg, hcp Zn and α-Ga.", "No moments survive from a start with parallel spins."]}, "run_times": {"relaxation_and_ground_state": ["The learned potential PET-MAD, first guess at the structure, which DFT may not use (5 atoms): 10 s on 4 vCPUs (AMD EPYC).", "r²SCAN single point, 4 runs (5 atoms): from 7 s (243 k-points, light settings) to 17 s (864 k-points) on 4 vCPUs (AMD EPYC), summing to 50 s.", "r²SCAN relaxation (5 atoms, 288 k-points, 6 steps): 15 s on 4 vCPUs (AMD EPYC).", "r²SCAN single point with band energies (5 atoms, 400 k-points, bands at 153 k-points): 21 s on 4 vCPUs (AMD EPYC).", "Together these used 6.4 vCPU-minutes."]}}